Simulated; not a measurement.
{"formula": "V3SiC", "space_group": "Cmcm", "property": "vacancy", "of": {"defect": "Si vacancy", "charge": 0}, "method": {"name": "r²SCAN supercell, relaxed in a fixed cell", "program": "dft", "known_error": "In 25 pure metals the vacancy's energy was 0.3 eV from the measured one on average and up to 1.1 eV off; no alloy or metallic compound was checked, and of magnetic compounds only two oxides, whose O vacancies were 0.3 and 0.9 eV too high."}, "notes": ["It is in a supercell of 80 atoms that repeats every 9.9 Å.", "In the compound the chemical potential of Si is at most its element's, and wherever it is lower, the vacancy costs less by as much."], "caution": "The crystal's structure or ground state is in some doubt; see the notes after the results.", "values": {"formation_energy_with_its_atom_put_in_its_element_eV": 3.0, "the_same_with_no_atom_moved_eV": 3.23, "element_as": "Si (space group Fd-3m)", "change_of_net_moment_muB": 0.0}, "structure": {"cell": {"a": 3.046, "b": 9.691, "c": 7.759}, "sites": [["V", "4c", 0, 0.0475, 0.25], ["V", "8f", 0, 0.3656, 0.0499], ["Si", "4c", 0, 0.7464, 0.25], ["C", "4a", 0, 0, 0]], "relaxed_in": "r²SCAN", "starting_structure": "a calculated one, made by putting other elements into a structure from the Materials Project or the Crystallography Open Database and relaxing it with the learned potential PET-OMat"}, "ground_state": {"method": "r²SCAN", "program": "dft", "energy_above_hull_meV_per_atom": 26, "magnetic_order": "none"}, "notes_on_the_results": {"notes": ["Relaxing moves the nearest atoms: 9 V by between 0.02 Å inwards and 0.10 Å outwards.", "A learned potential (PET-OMat) gave DFT its first guess, and found no other low minimum by pushing the atoms around this vacancy.", "The remaining notes are on the crystal's structure and ground state.", "The crystal lies 26 meV per atom above another structure of this formula, one built by analogy with a form of Ce₃SiC, in space group Pnma."]}, "run_times": {"this_property": ["The learned potential PET-OMat, relaxations of a supercell with a vacancy (79 atoms, 1 defect position): 33 s on 16 vCPUs (AMD EPYC).", "r²SCAN relaxation in a fixed cell, 2 runs (3×3×3 k-mesh, 5 steps): 93 s (79 atoms) and 2.0 min (80 atoms) on 16 vCPUs (Intel Xeon).", "r²SCAN single point, 4 runs (79 atoms): from 60 s (3×3×3 k-mesh) to 4.3 min (189 k-points) on 16 vCPUs, summing to 9.7 min.", "r²SCAN single point, 2 runs (10 atoms): 14 s (216 k-points) and 2.8 min (1,512 k-points) on 4 vCPUs.", "Together these used 3.9 vCPU-hours.", "Its runs, timed or not, include those on the perfect crystal, but not any shared ones behind its element's energy."]}}